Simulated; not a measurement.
{"property": "how strain changes a hop's barrier", "host": "cuprite Cu2O", "formula": "Cu2O", "defect": "an interstitial Na", "symbol": "Na_i", "method": "Plane-wave PAW DFT, in a supercell of 120 sites with one k-point away from Γ, Gaussian smearing of 0.01 eV and no symmetry, at 0 K and without vibrations, dispersion or spin–orbit coupling. The starts are the lowest form and the highest saddle of the lowest path for long-range travel that a search with elastic bands had found in r²SCAN, without strain and with an older build. r²SCAN relaxed the atoms to 0.005 eV/Å without strain, and to 0.01 at each strain of the series. The saddle, to twice those forces, came from a minimum-mode search that tested its curvature and order once but not its ends, and was mostly followed by relaxations across that mode and our own Newton steps along it. HSE06 and PBEsol each moved the atoms again, without strain. Each method has its own lattice and elastic constants, and its cutoff's middle is 570 eV in r²SCAN, 510 eV in HSE06 and 510 eV in PBEsol. Each relaxed cell was searched for lower electronic states. A strained one starts from the unstrained structure and magnetic order, so another form may come lower under strain. Dipoles come from the stress less the perfect supercell's, averaged over the defect's own symmetry. Charged formation energies have Kumagai and Oba's correction, with r²SCAN's static permittivity and its slope in the strain. Their dipoles take the band edge's own slope, in place of the program's estimated offset. A barrier is a plain difference of energies.", "known_error": "This kind missed its check against measurements. The main methods missed five measured migration volumes, all small, by 93% of their mean size on average. Only one was in a host with a gap, germanium, where r²SCAN has the right sign but over twice the size. No saddle's anisotropy was checked. A migration volume can depend on the supercell's size, mostly in oxides and Ge. In r²SCAN a larger supercell changed 13 of 77 migration volumes by over 10% and 0.5 Å³, with a median of 19% among those. Ten of them were among the 32 in oxides, and two among the five in Ge.", "definitions": "Strain and stress are positive in tension. The conventional cell's a lies along x and its b in the plane of x and y, and tensors are listed as xx, yy, zz, yz, xz and xy. The elastic dipole is minus the formation energy's slope in the strain, with the atoms' chemical potentials fixed. The relaxation volume is that energy's slope in the pressure, where 1 Å³ is 6.24 meV/GPa. It's the crystal's change of volume at a fixed number of sites. An atom's listed neighbours are only its nearest, and may leave out bonds that are over about a tenth longer. A charged defect's values depend on where its electrons go, and have the Fermi level tied to the valence band's top unless they name the conduction band. Where a strain splits either edge, dipoles and slopes take its mean. The barrier is the saddle's energy over the lowest form's, which needn't lie beside it, and leaves out the defect's formation. The migration dipole is the saddle's less the mean over the lowest form's orientations, and a positive migration volume means that pressure raises the barrier. Under biaxial strain the crystal is a film on the named plane with a free face, and under uniaxial stress a bar along the named direction with free sides, both by linear elasticity. Slopes are for the printed orientation under each equivalent plane or direction. The series takes at each sign the one that lowers the energy most, as if the defect could turn, and does so for the form and the saddle separately, so it gives the easiest copy of this hop, which needn't be enough for long-range travel. The barrier's slopes hold only while a strain splits the lowest form's orientations by less than kT.", "notes": ["This charge needn't be the stable one at a given Fermi level.", "At a biaxial strain of -2% in r²SCAN, the saddle may have changed its form, as an atom moved 0.32 Å."], "host_crystal": {"space_group": "Pn-3m", "a_b_c_Å": {"r²SCAN": [4.247, 4.247, 4.247], "HSE06": [4.282, 4.282, 4.282], "PBEsol": [4.224, 4.224, 4.224]}, "volume_per_atom_Å3": {"r²SCAN": 12.77, "HSE06": 13.08, "PBEsol": 12.56}, "bulk_modulus_GPa": {"r²SCAN": 128, "HSE06": 114, "PBEsol": 132}, "elastic_constants_in_r²SCAN_GPa": {"C11": 140, "C12": 122, "C44": 6}, "band_gap_eV": {"r²SCAN": 0.79, "HSE06": 1.97, "PBEsol": 0.56}, "gap_under_pressure_meV_per_GPa": {"r²SCAN": 18.2, "HSE06": 23.9, "PBEsol": 18.3}}, "lowest_form": {"charge": 1, "net_spin_μB": 0, "structure_in_r²SCAN": {"point_group_within_0.1_Å": "222", "in_words": "One Na lies between the sites, with 4 O at 2.26 to 2.27 Å, 2 Cu at 2.52 Å and 4 Cu at 2.79 to 2.80 Å. One Cu lies between the sites, with 2 O at 2.01 Å, 1 Cu at 2.35 Å, 1 Na at 2.52 Å and 4 Cu at 2.59 to 2.63 Å. A second has the same distances. A site of Cu, which in the perfect crystal has 2 neighbours at a mean 1.84 Å, is empty, with 2 O at 1.72 Å from its middle. A site of Cu, which in the perfect crystal has 2 neighbours at a mean 1.84 Å, is empty, with 2 O at 1.71 to 1.72 Å from its middle. The host's other largest moves are Cu by 0.36 Å and Cu by 0.36 Å.", "nearest_atoms_Å": ["Cu 0.01 -1.79 1.77", "Na -0.01 0.00 0.00", "Cu 0.01 1.78 -1.77", "O -1.03 -2.02 0.07", "O -1.03 2.02 -0.07", "O 1.03 0.07 -2.01", "O 1.03 -0.07 2.01", "Cu 0.00 -3.45 3.43", "Cu 0.00 3.45 -3.43", "Cu 2.10 -1.07 3.14", "Cu 2.10 1.07 -3.14", "Cu 2.08 -3.25 1.15", "Cu -2.10 -3.15 1.06", "Cu -2.10 3.15 -1.06", "Cu 2.08 3.25 -1.15", "Cu -2.07 -1.13 3.24", "Cu -2.07 1.13 -3.24", "Cu -2.26 -1.24 -1.10", "Cu -2.26 1.24 1.10", "Cu 2.27 -1.07 -1.20"]}, "Bader_charges_and_volumes_in_r²SCAN": "Na +0.84 e and 7.2 Å³; Cu +0.46 e and 12.6 Å³; Cu +0.46 e and 12.6 Å³; the perfect host's Cu +0.57 e and 13.9 Å³; the perfect host's O -1.15 e and 10.5 Å³", "elastic_dipole_eV": {"r²SCAN": [-1.5, 0.8, 0.8, -2.6, 0.0, 0.0], "HSE06": [1.6, 2.8, 2.8, -2.1, 0.0, 0.0], "PBEsol": [-2.5, -0.1, -0.1, -2.8, 0.0, 0.0]}, "relaxation_volume_Å3": {"r²SCAN": 0.1, "HSE06": 3.4, "PBEsol": -1.1}, "relaxation_volume_with_the_Fermi_level_at_the_conduction_band_Å3": {"r²SCAN": 3.0, "HSE06": 7.2, "PBEsol": 1.9}}, "saddle": {"charge": 1, "net_spin_μB": 0, "structure_in_r²SCAN": {"point_group_within_0.1_Å": "1", "in_words": "One Na lies between the sites, with 3 O at 2.22 to 2.30 Å, 4 Cu at 2.50 to 2.69 Å and 2 Cu at 3.05 to 3.09 Å. One Cu lies between the sites, with 2 O at 1.98 to 2.03 Å, 3 Cu at 2.40 to 2.57 Å, 1 Na at 2.50 Å and 2 Cu at 2.75 to 2.80 Å. A site of Cu, which in the perfect crystal has 2 neighbours at a mean 1.84 Å, is empty, with 1 O at 1.60 Å and 1 O at 1.85 Å from its middle. The host's other largest moves are Cu by 0.80 Å, Cu by 0.76 Å and Cu by 0.44 Å.", "nearest_atoms_Å": ["Cu 0.48 0.43 0.97", "Na -0.61 -0.55 -1.04", "O 1.04 1.04 -0.88", "O -0.93 -0.95 1.15", "O -0.96 -0.96 -3.20", "Cu 2.38 0.14 2.42", "Cu 0.17 2.36 2.41", "Cu 2.14 2.17 0.08", "Cu -2.38 0.27 -2.73", "Cu 0.20 -2.43 -2.68", "Cu -2.14 -2.21 0.43", "Cu 0.14 -2.00 2.22", "Cu -1.98 0.09 2.25", "Cu 2.25 0.16 -1.98", "Cu 0.17 2.23 -2.00"]}, "Bader_charges_and_volumes_in_r²SCAN": "Na +0.85 e and 7.6 Å³; Cu +0.46 e and 12.6 Å³", "elastic_dipole_eV": {"r²SCAN": [-2.1, -2.1, 1.6, 1.2, 1.5, 0.6], "HSE06": [2.9, 2.9, 4.6, 1.3, 1.3, 0.5], "PBEsol": [-4.2, -4.3, 0.0, 1.2, 1.6, 0.5]}, "relaxation_volume_Å3": {"r²SCAN": -1.1, "HSE06": 4.9, "PBEsol": -3.5}, "relaxation_volume_with_the_Fermi_level_at_the_conduction_band_Å3": {"r²SCAN": 1.8, "HSE06": 8.7, "PBEsol": -0.5}}, "hop": {"largest_moves_between_its_ends": "Na by (1.1, -1.1, 0.0) Å, Cu by (-0.7, 0.7, 0.0) Å and Cu by (0.6, 0.0, 0.6) Å", "barrier_eV": {"r²SCAN": 0.16, "HSE06": 0.16, "PBEsol": 0.11}, "migration_dipole_eV": {"r²SCAN": [-2.2, -2.2, 1.6, 1.2, 1.5, 0.6], "HSE06": [0.5, 0.5, 2.2, 1.3, 1.3, 0.5], "PBEsol": [-3.4, -3.4, 0.8, 1.2, 1.6, 0.5]}, "migration_volume_Å3": {"r²SCAN": -1.1, "HSE06": 1.5, "PBEsol": -2.4}, "slopes_of_the_barrier": {"meV_per_%_of_biaxial_strain": {"(0 0 1)": {"r²SCAN": 71, "HSE06": 27, "PBEsol": 82}, "(0 1 0), (1 0 0)": {"r²SCAN": -32, "HSE06": -18, "PBEsol": -34}}, "meV_per_%_of_strain_under_uniaxial_stress": {"[1 1 0]": {"r²SCAN": 5, "HSE06": 3, "PBEsol": 4}, "[1 0 1]": {"r²SCAN": -31, "HSE06": -24, "PBEsol": -33}, "[1 0 -1]": {"r²SCAN": 17, "HSE06": 11, "PBEsol": 23}, "[1 -1 0]": {"r²SCAN": 24, "HSE06": 15, "PBEsol": 20}, "[0 1 1]": {"r²SCAN": -25, "HSE06": -24, "PBEsol": -25}, "[0 1 -1]": {"r²SCAN": 12, "HSE06": 11, "PBEsol": 16}}}, "classical_rates_with_an_assumed_prefactor_of_1e13_per_s": {"at_400_°C": "A method's barrier is under 3 kT, so such a rate doesn't apply."}}, "agreement_of_the_methods": "Each of the defect's volumes and slopes has 3 methods. Of the 12 that aren't close to zero, they differ on the sign of 4 (the volume of the lowest form, the volume of the saddle, the volume of the saddle at the conduction band and the migration volume), and their range is a median 59% of the largest size.", "series_in_r²SCAN": {"hydrostatic_pressure": {"volume_change_%": [-1.5, 0.0, 1.5], "pressure_GPa": [1.99, 0.0, -1.85], "lowest_form": {"mean_distance_from_Na_to_its_4_nearest_O_Å": [2.237, 2.265, 2.293]}, "saddle": {"mean_distance_from_Na_to_its_3_nearest_O_Å": [2.25, 2.259, 2.269]}, "barrier_eV": [0.132, 0.157, 0.163]}, "biaxial_strain_on_(0 0 1)_unless_another_is_named": {"strain_%": [-2.0, -1.0, 0.0, 1.0, 2.0], "stress_GPa": [-0.95, -0.48, 0.0, 0.48, 0.97], "volume_change_per_unit_strain": 0.25, "lowest_form": {"plane": ["(0 0 1)", "(0 0 1)", null, "(1 0 0)", "(1 0 0)"], "mean_distance_from_Na_to_its_4_nearest_O_Å": [2.269, 2.264, 2.265, 2.275, 2.285]}, "saddle": {"plane": ["(0 0 1)", "(0 0 1)", null, "(0 1 0)", "(0 1 0)"], "mean_distance_from_Na_to_its_3_nearest_O_Å": [2.325, 2.279, 2.259, 2.27, 2.281]}, "barrier_eV": [0.051, 0.103, 0.157, 0.161, 0.159]}, "uniaxial_stress_along_[1 1 0]_unless_another_is_named": {"strain_%": [-1.0, 0.0, 1.0], "stress_GPa": [-0.2, 0.0, 0.2], "volume_change_per_unit_strain": 0.05, "lowest_form": {"direction": ["[0 1 1]", null, "[0 1 -1]"], "mean_distance_from_Na_to_its_4_nearest_O_Å": [2.265, 2.265, 2.268]}, "saddle": {"direction": ["[1 -1 0]", null, "[1 0 1]"], "mean_distance_from_Na_to_its_3_nearest_O_Å": [2.262, 2.259, 2.258]}, "barrier_eV": [0.167, 0.157, 0.173]}}, "run_times": ["r²SCAN relaxation and search for lower states of the perfect supercell, in the DFT code (120 atoms): 319 s on 8 vCPUs (AMD EPYC).", "r²SCAN relaxation and search for lower states, in the DFT code (121 atoms): 447 s on 8 vCPUs (AMD EPYC).", "r²SCAN relaxations and searches for lower states under strain of the perfect supercell, in the DFT code, 8 runs (120 atoms): 534 to 1,272 s each on 8 vCPUs (AMD EPYC).", "r²SCAN relaxations and searches for lower states under strain, in the DFT code (121 atoms): 2,567 s on 8 vCPUs (AMD EPYC).", "r²SCAN saddle search and search for lower states, in the DFT code (121 atoms): 1,161 s on 8 vCPUs (AMD EPYC).", "r²SCAN saddle searches and searches for lower states under strain, in the DFT code (121 atoms): 2,779 s on 8 vCPUs (AMD EPYC).", "HSE06 relaxation and search for lower states of the perfect supercell, in the DFT code (120 atoms): 37 s on one H200.", "HSE06 relaxation and search for lower states, in the DFT code (121 atoms): 53 s on one H200.", "HSE06 saddle search and search for lower states, in the DFT code (121 atoms): 41 s on one H200.", "PBEsol relaxation and search for lower states of the perfect supercell, in the DFT code (120 atoms): 108 s on 8 vCPUs (AMD EPYC).", "PBEsol relaxation and search for lower states, in the DFT code (121 atoms): 152 s on 8 vCPUs (AMD EPYC).", "PBEsol saddle search and search for lower states, in the DFT code (121 atoms): 159 s on 8 vCPUs (AMD EPYC)."]}